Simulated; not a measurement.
{"formula": "Ag2HgGeTe4", "space_group": "I-4", "property": "refractive index and optical absorption", "method": {"name": "r²SCAN+rVV10 by independent particles, moved to HSE06's gap, without excitons, local fields, phonons or spin–orbit coupling", "program": "dft"}, "notes": ["The remaining notes are on the crystal's structure and ground state.", "r²SCAN+rVV10 puts Cu's and Ag's filled d levels too high, so such a compound's gap is typically 0.6 to 1.1 eV too narrow, and can close.", "With spin–orbit coupling a gap in r²SCAN+rVV10 is usually too narrow, so it needn't be nearer the real one than the gap without."], "caution": "Some of these results are doubtful; see the notes after them.", "structure": {"cell": {"a": 6.38, "c": 12.457}, "sites": [["Ag", "2a", 0, 0, 0], ["Ag", "2c", 0, 0.5, 0.25], ["Hg", "2b", 0, 0, 0.5], ["Ge", "2d", 0, 0.5, 0.75], ["Te", "8g", 0.2333, 0.2568, 0.8696]], "relaxed_in": "r²SCAN+rVV10", "starting_structure": "a calculated one, made by putting other elements into a structure from the Materials Project or the Crystallography Open Database and relaxing it with the learned potential PET-OMat"}, "values": {"refractive_index_at_589_nm": null, "onset_of_direct_absorption_at_1_per_μm_eV": null}, "ground_state": {"method": "r²SCAN+rVV10", "program": "dft", "energy_above_hull_meV_per_atom": 7, "magnetic_order": "none"}, "notes_on_the_results": {"notes": ["The unshifted direct gap is under 0.15 eV. The dipoles grow as one over that gap, and a shift doesn't shrink them, so the absorption near the edge can be far too high. So none of the figures in these notes is given as a value.", "Optical spectrum by independent particles, in the DFT code with r²SCAN+rVV10, without excitons, local fields, phonons or spin–orbit coupling. Every transition is moved up by 0.45 eV, which makes the least direct gap 0.55 eV, as in HSE06. That is also its band gap.", "The transition across r²SCAN+rVV10's least direct gap, at Γ, is allowed: its Kane energy 2|p|²/m is 8.23 eV, as a mean over polarisations (8.4 across c and 8.0 along c). That is summed over the 3 transitions within about 0.03 eV of the lowest.", "Averaged over polarisations, absorption reaches 1 per μm (10⁴ cm⁻¹) at 0.59 eV, which is 0.04 eV above the band gap of 0.55 eV, and 10 per μm at 1.46 eV. At 589 nm (2.10 eV) it is 26 per μm.", "The polarisations' onsets lie close together: their spread, from where one reaches 1 per μm to where all do, is 0.03 eV.", "Up to 8 eV, the mean ε₂ has peaks of 13 at 1.8 eV, 10 at 2.9 eV, 9.9 at 3.8 eV and 9.4 at 5.2 eV.", "With the ions held, the mean permittivity is 12.54 in the static limit, for a long-wave index of 3.54 and a birefringence of 0.048. At 589 nm the mean refractive index is 2.88 (2.87 across c and 2.89 along c), with a birefringence of 0.018. That photon's energy lies above the direct gap, so the index there is the real part of a complex one, and can change fast with the wavelength. The mean index rises by 0.2737 from 656 to 486 nm, for an Abbe number of 6.8, which doesn't count, since the crystal absorbs at or near those wavelengths.", "Sunlight (AM1.5G) offers 64.8 mA/cm² above the band gap of 0.55 eV, of which a film 500 nm thick on a mirror, with no reflection at its front, absorbs 62.3. With only the radiative loss of a perfect absorber with that gap, the film's efficiency would be 16.4%.", "The shift exceeds the gap that it corrects, so the strength of the absorption near the edge is uncertain."], "on_the_method": {"known_error": "Our tests don't cover a spectrum that fails its checks."}}, "run_times": {"this_property": ["HSE06 single point with band energies, 2 runs (8 atoms, 75 k-points): 34 s (bands at 1 k-point) and 54 s (bands at 3 k-points) on 16 vCPUs (AMD EPYC).", "HSE06 single point (8 atoms, 75 k-points): 57 s on 16 vCPUs (AMD EPYC).", "r²SCAN+rVV10 single point with independent-particle optics, 2 runs (8 atoms, 128 k-points): 50 s (1 k-point for the optics, 12 empty bands) and 11 min (45 empty bands) on 4 vCPUs (AMD EPYC).", "Together these used 85 vCPU-minutes."]}}